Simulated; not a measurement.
{"material": "In(101) on LiCl(001) (rock salt structure)", "family": "metal films on oxides and halides", "design": {"metal": "In(101)", "substrate": "LiCl(001)"}, "interface": "In(101) on LiCl(001) (rock salt structure)", "metal_structure": "body-centred tetragonal", "model": "A clean film on a clean face, at 0 K. It is strained to a common cell with at least six of its atoms to a layer, and never to a smaller one or a multiple of that, even where the two lattices match, so it usually meets the face at many different sites. The work of adhesion is the work to part them, or twice the metal's surface energy if that is less. The contact angle follows from it by the Young–Dupré equation.", "method": "r²SCAN+rVV10 with PAW, in the DFT code. The learned potential PET-MAD searched for the face's reconstruction and the film's placing, and DFT relaxed the lowest that it found, with the ceramic's lower half held and the film's outer layers rigid. There is no dipole correction. Each material's crystal, the ceramic's surface energy and the metal's were calculated once beforehand, and aren't among this design's timed runs. The crystals are from the DFT code, and a surface energy whose method isn't given above is from the DFT code.", "check_against_measurements": {"summary": "The work of adhesion was compared with published wetting, mostly read at second hand (Harding 1970, Ogino 1973, Li 1992, Gladkikh 2015, and others). Nearly all is of liquid drops, whose works were divided by 0.78, the median ratio of the liquids' measured tensions to the calculated surface energies. On 46 pairs, changes were 0.73 J/m² off, against 0.84 for predicting none, but changes of substrate alone were no better than predicting none, and Fe, Co and Ni on silica came out about 1 J/m² too low. So the least change is supported only for a change of metal. A single contact angle, fitted to all pairs, does better, at 0.60. Pairs that reacted in the laboratory were left out, though some are allowed here, such as Ti on MgO. The angle was not scored, and the height and the barrier are unchecked. Three pairs that were found later, on Y₂O₃ and BaTiO₃, were missed by 0.4 to 0.6 J/m², and leave those figures nearly as they are. Only 16 of the listed crystals were compared, so the rest are unchecked, as are films of Sb, Bi and compounds.", "properties": {"work of adhesion": {"bar": "missed, with an error in a change of 0.73 J/m² where at most 0.45 was allowed, and 73% of signs right where 80% were needed", "least_change_taken_as_resolved": "0.8 J/m²"}}, "failed": {"a work of adhesion's change between two substrates": "an error in a change of 0.68 J/m², against a bar of 0.45 and 0.60 for predicting no change"}}, "known_limit": "The work to part is the strained film's, while the metal's surface energy is the unstrained one. The contact angle, the cap on the work of adhesion and any interface energy therefore mix the two, and may be biased where the strain changes the film's area by over 5%, as it does in this cell. The size of that bias wasn't calculated.", "work_of_adhesion_J_per_m2": 0.26, "work_to_part_J_per_m2": 0.26, "work_to_part_before_sides_relax_J_per_m2": 0.26, "work_to_part_by_PET_MAD_J_per_m2": 0.11, "given_back_as_sides_relax_J_per_m2": {"film": 0.0, "ceramic": 0.0}, "contact_angle_degrees": null, "metal_surface_energy_J_per_m2": 0.52, "ceramic_surface_energy_mean_of_both_faces_J_per_m2": 0.29, "first_layer_above_highest_ceramic_atom_angstrom": 3.52, "first_layer_to_nearest_ceramic_atom": {"In–Cl": {"least_angstrom": 3.58, "mean_angstrom": 3.82, "film_atoms": 13, "film_atoms_near_the_least": 10, "near_means_within_angstrom": 0.35}, "In–Li": {"least_angstrom": 3.68, "mean_angstrom": 3.94, "film_atoms": 13, "film_atoms_near_the_least": 8, "near_means_within_angstrom": 0.35}}, "in_the_top_angstrom_of_a_cell_of_the_bare_face": "1 Cl and 1 Li", "area_angstrom2": 116.1, "film_principal_strains": [0.0059, -0.0651], "angle_as_laid_between_film_shortest_in_plane_bond_and_face_shortest_repeat_degrees": 5.2, "k_mesh": [3, 2, 1], "electron_barrier_with_HSE06_edges_eV": 3.65, "ceramic_HSE06_gap_on_its_mesh_eV": 7.9, "barrier_range_over_the_middle_atoms_eV": 0.16, "barrier_definition": "The bulk's HSE06 conduction edge, lined up on the electrostatic potential at the slab's middle atoms, less the slab's r²SCAN+rVV10 Fermi level. The range is the span of those atoms' line-ups. That span is between single sites of a thin, relaxed slab, and isn't the mean's error. In 173 test designs the innermost atoms alone moved the mean by at most about 0.25 eV.", "crystals": ["LiCl is indexed in Fm-3m, with a = 5.080 Å, as DFT relaxed it. It started from the Crystallography Open Database's entry 1010326, which PET-MAD relaxed first."], "structure_relaxed_by_PET_MAD": {"cell_angstrom": [[3.592, 7.184, 0.0], [-14.368, 3.592, 0.0], [0.0, 0.0, 30.792]], "elements": ["Cl", "Cl", "Cl", "Cl", "Cl", "Cl", "Cl", "Cl", "Cl", "Li", "Li", "Li", "Li", "Li", "Li", "Li", "Li", "Li", "Cl", "Cl", "Cl", "Cl", "Cl", "Cl", "Cl", "Cl", "Cl", "Li", "Li", "Li", "Li", "Li", "Li", "Li", "Li", "Li", "Cl", "Cl", "Cl", "Cl", "Cl", "Cl", "Cl", "Cl", "Cl", "Li", "Li", "Li", "Li", "Li", "Li", "Li", "Li", "Li", "Cl", "Cl", "Cl", "Cl", "Cl", "Cl", "Cl", "Cl", "Cl", "Li", "Li", "Li", "Li", "Li", "Li", "Li", "Li", "Li", "In", "In", "In", "In", "In", "In", "In", "In", "In", "In", "In", "In", "In", "In", "In", "In", "In", "In", "In", "In", "In", "In", "In", "In", "In", "In", "In", "In", "In", "In", "In", "In", "In", "In", "In", "In", "In", "In", "In", "In", "In", "In", "In", "In", "In", "In", "In", "In", "In", "In", "In", "In"], "positions_angstrom": [[-8.981, 5.385, 5.5], [-8.981, 8.977, 5.5], [-5.389, 5.385, 5.5], [-5.389, 8.977, 5.5], [-1.797, 5.385, 5.5], [-5.389, 1.793, 5.5], [-12.573, 5.385, 5.5], [1.795, 5.385, 5.5], [-1.797, 1.793, 5.5], [-10.778, 3.589, 5.667], [-10.778, 7.181, 5.667], [-7.186, 3.589, 5.667], [-7.186, 7.181, 5.667], [-3.594, 3.589, 5.667], [-3.594, 7.181, 5.667], [3.59, 7.181, 5.667], [-0.002, 3.589, 5.667], [-0.002, 7.181, 5.667], [-10.776, 3.592, 8.105], [-10.776, 7.184, 8.105], [-7.184, 3.592, 8.105], [-7.184, 7.184, 8.105], [-3.592, 3.592, 8.105], [-3.592, 7.184, 8.105], [0.0, 0.0, 8.105], [0.0, 3.592, 8.105], [0.0, 7.184, 8.105], [-8.98, 5.388, 8.105], [-8.98, 8.98, 8.105], [-5.388, 5.388, 8.105], [-5.388, 8.98, 8.105], [-1.796, 5.388, 8.105], [-5.388, 1.796, 8.105], [-12.572, 5.388, 8.105], [1.796, 5.388, 8.105], [-1.796, 1.796, 8.105], [-8.976, 5.384, 10.703], [-8.978, 8.98, 10.703], [-5.391, 5.387, 10.713], [-5.386, 8.976, 10.707], [-1.801, 5.394, 10.713], [-5.394, 1.8, 10.712], [-12.573, 5.392, 10.699], [1.795, 5.394, 10.701], [-1.798, 1.802, 10.71], [-10.778, 3.596, 10.671], [-10.777, 7.192, 10.67], [-7.187, 3.594, 10.644], [-7.188, 7.184, 10.66], [-3.592, 3.6, 10.674], [-3.594, 7.188, 10.653], [0.001, 0.008, 10.664], [-0.0, 3.6, 10.666], [-0.001, 7.191, 10.676], [-10.776, 3.59, 13.338], [-10.775, 7.194, 13.337], [-7.195, 3.583, 13.385], [-7.191, 7.17, 13.362], [-3.599, 3.603, 13.371], [-3.603, 7.191, 13.386], [3.599, 7.194, 13.358], [0.004, 3.597, 13.358], [-0.001, 7.19, 13.358], [-8.988, 5.396, 13.11], [-8.979, 8.992, 13.111], [-5.386, 5.399, 13.124], [-5.399, 8.981, 13.115], [-1.791, 5.396, 13.126], [-5.383, 1.81, 13.118], [-12.569, 5.399, 13.106], [1.797, 5.397, 13.106], [-1.798, 1.804, 13.121], [-4.287, 7.441, 16.812], [-4.022, 10.506, 16.778], [-7.053, 9.387, 17.017], [-3.74, 13.552, 16.888], [-6.796, 12.408, 17.032], [-9.846, 11.272, 16.883], [-12.907, 10.174, 16.973], [-10.126, 8.244, 16.962], [-9.591, 14.316, 16.885], [-12.622, 13.213, 17.038], [-15.651, 12.125, 17.026], [-15.939, 9.075, 17.049], [-0.997, 11.577, 16.949], [-2.12, 13.343, 19.766], [-5.418, 9.187, 19.797], [-8.474, 8.074, 19.815], [-5.14, 12.22, 19.811], [-8.207, 11.12, 19.813], [-11.23, 10.02, 19.791], [-14.268, 8.914, 19.828], [-7.928, 14.165, 19.798], [-10.944, 13.057, 19.806], [-14.001, 11.958, 19.842], [-17.063, 10.863, 19.795], [-13.737, 15.003, 19.827], [-2.413, 10.31, 19.77], [-0.316, 13.168, 22.593], [-3.632, 9.024, 22.593], [-6.672, 7.918, 22.593], [-3.356, 12.063, 22.593], [-6.395, 10.958, 22.593], [-9.435, 9.852, 22.593], [-12.474, 8.747, 22.593], [-6.119, 13.997, 22.593], [-9.158, 12.892, 22.593], [-12.198, 11.786, 22.593], [-15.237, 10.681, 22.593], [-11.921, 14.826, 22.593], [-14.961, 13.721, 22.593], [-4.925, 7.669, 25.292], [-4.649, 10.708, 25.292], [-7.688, 9.603, 25.292], [-4.373, 13.748, 25.292], [-7.412, 12.642, 25.292], [-10.452, 11.537, 25.292], [-13.491, 10.432, 25.292], [-10.728, 8.498, 25.292], [-10.175, 14.576, 25.292], [-13.214, 13.471, 25.292], [-16.254, 12.366, 25.292], [-16.53, 9.327, 25.292], [-1.61, 11.813, 25.292]]}, "structure_relaxed_by_DFT": {"cell_angstrom": [[3.592, 7.184, 0.0], [-14.368, 3.592, 0.0], [0.0, 0.0, 30.792]], "elements": ["Cl", "Cl", "Cl", "Cl", "Cl", "Cl", "Cl", "Cl", "Cl", "Li", "Li", "Li", "Li", "Li", "Li", "Li", "Li", "Li", "Cl", "Cl", "Cl", "Cl", "Cl", "Cl", "Cl", "Cl", "Cl", "Li", "Li", "Li", "Li", "Li", "Li", "Li", "Li", "Li", "Cl", "Cl", "Cl", "Cl", "Cl", "Cl", "Cl", "Cl", "Cl", "Li", "Li", "Li", "Li", "Li", "Li", "Li", "Li", "Li", "Cl", "Cl", "Cl", "Cl", "Cl", "Cl", "Cl", "Cl", "Cl", "Li", "Li", "Li", "Li", "Li", "Li", "Li", "Li", "Li", "In", "In", "In", "In", "In", "In", "In", "In", "In", "In", "In", "In", "In", "In", "In", "In", "In", "In", "In", "In", "In", "In", "In", "In", "In", "In", "In", "In", "In", "In", "In", "In", "In", "In", "In", "In", "In", "In", "In", "In", "In", "In", "In", "In", "In", "In", "In", "In", "In", "In", "In", "In"], "positions_angstrom": [[-8.981, 5.385, 5.5], [-8.981, 8.977, 5.5], [-5.389, 5.385, 5.5], [-5.389, 8.977, 5.5], [-1.797, 5.385, 5.5], [-5.389, 1.793, 5.5], [-12.573, 5.385, 5.5], [1.795, 5.385, 5.5], [-1.797, 1.793, 5.5], [-10.778, 3.589, 5.667], [-10.778, 7.181, 5.667], [-7.186, 3.589, 5.667], [-7.186, 7.181, 5.667], [-3.594, 3.589, 5.667], [-3.594, 7.181, 5.667], [3.59, 7.181, 5.667], [-0.002, 3.589, 5.667], [-0.002, 7.181, 5.667], [-10.776, 3.592, 8.105], [-10.776, 7.184, 8.105], [-7.184, 3.592, 8.105], [-7.184, 7.184, 8.105], [-3.592, 3.592, 8.105], [-3.592, 7.184, 8.105], [0.0, 0.0, 8.105], [0.0, 3.592, 8.105], [0.0, 7.184, 8.105], [-8.98, 5.388, 8.105], [-8.98, 8.98, 8.105], [-5.388, 5.388, 8.105], [-5.388, 8.98, 8.105], [-1.796, 5.388, 8.105], [-5.388, 1.796, 8.105], [-12.572, 5.388, 8.105], [1.796, 5.388, 8.105], [-1.796, 1.796, 8.105], [-8.98, 5.387, 10.646], [-8.979, 8.979, 10.646], [-5.39, 5.389, 10.646], [-5.389, 8.98, 10.646], [-1.796, 5.389, 10.646], [-5.39, 1.797, 10.647], [-12.571, 5.387, 10.646], [1.797, 5.387, 10.645], [-1.795, 1.796, 10.645], [-10.777, 3.592, 10.69], [-10.777, 7.185, 10.688], [-7.184, 3.591, 10.685], [-7.184, 7.183, 10.689], [-3.592, 3.592, 10.693], [-3.591, 7.184, 10.685], [-0.001, 0.0, 10.687], [-0.001, 3.592, 10.689], [-0.0, 7.184, 10.693], [-10.776, 3.592, 13.231], [-10.776, 7.184, 13.23], [-7.186, 3.592, 13.236], [-7.185, 7.183, 13.234], [-3.592, 3.594, 13.223], [-3.595, 7.187, 13.233], [3.593, 7.182, 13.23], [0.002, 3.588, 13.228], [0.002, 7.183, 13.224], [-8.982, 5.388, 13.097], [-8.98, 8.982, 13.098], [-5.384, 5.39, 13.101], [-5.388, 8.979, 13.098], [-1.796, 5.388, 13.104], [-5.384, 1.799, 13.104], [-12.572, 5.389, 13.099], [1.793, 5.385, 13.099], [-1.8, 1.792, 13.101], [-4.467, 7.402, 16.729], [-4.196, 10.442, 16.751], [-7.237, 9.331, 16.799], [-3.921, 13.48, 16.785], [-6.962, 12.364, 16.785], [-10.008, 11.258, 16.733], [-13.049, 10.167, 16.753], [-10.28, 8.217, 16.758], [-9.734, 14.305, 16.731], [-12.767, 13.209, 16.776], [-15.796, 12.102, 16.762], [-16.076, 9.065, 16.78], [-1.15, 11.547, 16.739], [-2.144, 13.456, 19.54], [-5.461, 9.309, 19.556], [-8.514, 8.211, 19.563], [-5.191, 12.35, 19.566], [-8.242, 11.256, 19.547], [-11.274, 10.154, 19.526], [-14.304, 9.046, 19.541], [-7.964, 14.298, 19.532], [-10.991, 13.191, 19.532], [-14.03, 12.086, 19.542], [-17.072, 10.98, 19.526], [-13.756, 15.126, 19.536], [-2.425, 10.422, 19.527], [-0.219, 13.121, 22.322], [-3.535, 8.976, 22.322], [-6.574, 7.871, 22.322], [-3.258, 12.016, 22.322], [-6.298, 10.91, 22.322], [-9.337, 9.805, 22.322], [-12.376, 8.7, 22.322], [-6.021, 13.95, 22.322], [-9.061, 12.844, 22.322], [-12.1, 11.739, 22.322], [-15.14, 10.634, 22.322], [-11.824, 14.779, 22.322], [-14.863, 13.674, 22.322], [-4.828, 7.622, 25.022], [-4.551, 10.661, 25.022], [-7.591, 9.556, 25.022], [-4.275, 13.7, 25.022], [-7.314, 12.595, 25.022], [-10.354, 11.49, 25.022], [-13.393, 10.385, 25.022], [-10.63, 8.45, 25.022], [-10.078, 14.529, 25.022], [-13.117, 13.424, 25.022], [-16.156, 12.319, 25.022], [-16.433, 9.279, 25.022], [-1.512, 11.766, 25.022]]}, "notes_on_the_results": {"why_null": "Values of contact_angle_degrees that aren't known to be sound are left out."}, "run_times": ["search of a film's placings with PET-MAD (124 atoms): 70 s on 16 vCPUs (AMD EPYC).", "r²SCAN+rVV10 relaxation of a slab, 5 runs (52 to 124 atoms): 33 to 228 s each on 16 vCPUs (AMD EPYC, Intel Xeon).", "r²SCAN+rVV10 relaxation of a joined cell (124 atoms): 311 s on 16 vCPUs (Intel Xeon).", "r²SCAN+rVV10 relaxation of a bare slab, 2 runs (72 atoms): 52 to 76 s each on 16 vCPUs (Intel Xeon).", "r²SCAN+rVV10 relaxation of a bare film in the DFT code, 2 runs (52 atoms): 87 to 94 s each on 16 vCPUs (Intel Xeon).", "r²SCAN+rVV10 single point of a crystal (2 atoms): 4 s on 16 vCPUs (Intel Xeon).", "HSE06 single point of a crystal (2 atoms): 6 s on 16 vCPUs (Intel Xeon).", "r²SCAN+rVV10 single point of a joined cell (124 atoms): 30 s on 16 vCPUs (Intel Xeon)."]}